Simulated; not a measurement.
{"formula": "Cs3KAu2Bi2", "space_group": "Pm", "property": "spin–orbit splittings at the band edges", "method": {"name": "r²SCAN with spin–orbit coupling", "program": "dft", "known_error": "In our tests on 11 semiconductors with no atom heavier than tellurium, r²SCAN's split-off energies were typically 5% under the measured ones (in Carrier and Wei, arXiv:cond-mat/0403409), while its gaps are usually too narrow, and its spin splittings have had only one test against measurement (Sakano et al., arXiv:1205.3005)."}, "notes": ["The bands, and so the gap, were made self-consistent with spin–orbit coupling, with no atom moved.", "The ground state's gap with the coupling is from another run, whose band edges were sought in another way.", "Coordinates of k are in the reciprocal axes of the conventional cell."], "caution": "The crystal's structure or ground state is in some doubt; see the notes after the results.", "values": {"r²SCAN_gap_without_the_coupling_eV": 1.15, "r²SCAN_gap_with_the_coupling_eV": 1.1, "valence_top_at": "near k = (0.24, 0.41, 0.21)", "conduction_bottom_at": "near k = (0, 0.04, 0)", "valence_spin_splitting_meV": 96, "conduction_spin_splitting_meV": 64, "conduction_spin_splitting_coefficient_α_eV_Å": 0.88}, "structure": {"cell": {"a": 6.548, "b": 7.156, "c": 7.433, "beta": 110.98}, "sites": [["Cs", "1a", 0, 0, 0], ["Cs", "1a", 0.3573, 0, 0.6857], ["Cs", "1b", 0.3161, 0.5, 0.4167], ["K", "1b", 0.6604, 0.5, 0.1007], ["Au", "2c", 0.8428, 0.2532, 0.5398], ["Bi", "1a", 0.6045, 0, 0.272], ["Bi", "1b", 0.0546, 0.5, 0.8282]], "relaxed_in": "r²SCAN+rVV10", "starting_structure": "a calculated one from the Open Quantum Materials Database"}, "ground_state": {"method": "r²SCAN+rVV10", "program": "dft", "energy_above_hull_meV_per_atom": 9, "magnetic_order": "none"}, "notes_on_the_results": {"notes": ["Without the coupling, neither edge is a threefold level that lies clear of the other bands, so no split-off energy is given.", "Spins at the valence edge: the band's two branches lie 96 meV apart. The edge is a valley away from the k-points at which time reversal makes them meet, so it has no linear coefficient. Of such points the band comes nearest to the edge at Γ, 63 meV lower, near which its branches part by 2αk, with α of 0.19 eV Å across [3 0 −1] and next to nothing along it.", "Spins at the conduction edge: the band's two branches lie 64 meV apart. The edge lies 0.037 Å⁻¹ from Γ, where time reversal makes them meet, and 13 meV lower than the band there. Near Γ they part by 2αk, with a linear coefficient α of 0.88 eV Å along [0 1 0], 0.48 roughly along [3 0 1], and next to nothing at right angles to both. The spins circle round the point at right angles to k, in Rashba's pattern. Their component along any one axis makes up at most 77% of their squared length, with each direction of k weighted by its splitting squared. Rashba's pattern makes up 87% of the spins' squared length, with the same weights.", "The remaining notes are on the crystal's structure and ground state.", "The crystal's relaxation moved far from the starting structure.", "Spin–orbit coupling narrows the gap in r²SCAN+rVV10 little, if at all. In our tests on such compounds of Pb, Bi or Po, that gap was typically 20 to 30% narrower than HSE06's, which may itself be too wide."]}, "run_times": {"this_property": ["r²SCAN single point, 2 runs (8 atoms): 11 s (36 k-points) and 26 s (120 k-points) on 4 vCPUs (Intel Xeon).", "r²SCAN single point with band energies (8 atoms, 36 k-points, bands at 92 k-points): 15 s on 16 vCPUs (Intel Xeon).", "r²SCAN single point with band energies (8 atoms, 36 k-points, bands at 22 k-points): 17 s on 4 vCPUs (Intel Xeon).", "r²SCAN+SOC single point with band energies (8 atoms, 36 k-points, with a search for the band edges over many further k-points): 66 s on 16 vCPUs (Intel Xeon).", "Together these used 25 vCPU-minutes."]}}